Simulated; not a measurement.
{"formula": "BaMo2H8", "space_group": "Cm", "property": "relaxed structure and formation energy", "method": {"name": "r²SCAN", "program": "dft", "known_error": "On compounds other than oxides and halides in our tests, it missed measured formation enthalpies by 0.06 eV per atom and volumes by 1.6% on average. Its competing phases and elements may have used any of our builds. Put on one zero, their energies agreed within 0.13 meV per atom in nine of ten, but about one magnetic run in fifty ended in another state."}, "notes": ["The hull is built from a list of measured and predicted phases of these elements, in the same method. Most of those were relaxed by a learned potential and then loosely by DFT, which in a few left the potential's cell as it was.", "In our tests the cohesive energies of 22 transition metals missed by 0.4 eV per atom on average, and a compound carries its elements' errors in proportion.", "The formation energy leaves out zero-point energy, which matters with so much hydrogen.", "A label such as H1 counts that element's sites, in the structure's order.", "The formation energy is relative to bcc Ba, bcc Mo and H₂ molecules.", "Our list of phases has no other structure of this formula, so none was compared."], "caution": "Some of these results are doubtful; see the notes after them.", "values": {"formation_energy_eV_per_atom": -0.153, "energy_above_hull_meV_per_atom": 21, "cohesive_energy_eV_per_atom": 3.06, "band_gap_eV": 0.0, "states_at_fermi_level_per_eV_per_atom": 0.019, "unenhanced_sommerfeld_coefficient_mJ_per_K2_per_mol_of_atoms": 0.05, "density_g_per_cm3": 5.03, "volume_Å3_per_atom": 10.13, "magnetic_order": "none", "dimensions_of_bonding": 3, "is_polar": true, "nearest_neighbours_Å": {"Mo–H": 1.76, "H–H": 1.8, "Ba–H": 2.68}, "neighbours": {"Ba": "16 H at 2.68 to 3.18 Å", "Mo": "7 H at 1.76 to 2.01 Å and 2 Mo at 2.56 Å (Mo–Mo–Mo 122°)", "H1": "2 H at 1.80 Å, 2 Mo at 1.86 Å and 2 Ba at 2.89 and 2.99 Å", "H2": "1 H at 1.90 Å, 2 Mo at 1.98 Å and 2 Ba at 2.78 Å", "H3": "2 Mo at 1.84 and 1.88 Å (87° apart) and 2 Ba at 2.77 and 3.01 Å", "H4": "2 Mo at 1.79 and 2.01 Å (84° apart) and 1 Ba at 2.68 Å", "H5": "1 Mo at 1.76 Å and 3 Ba (1 at 2.84, 1 at 2.95 and 1 at 3.18 Å)"}, "shortest_distances_of_other_pairs_Å": {"Ba–Mo": 3.85}, "lowest_mixture_of_other_formulas": [{"formula": "Mo4H5", "space_group": "P-3m1", "share_of_atoms": 0.409, "formation_energy_eV_per_atom": 0.0, "structure_is_from": "our own calculations"}, {"formula": "H2", "share_of_atoms": 0.318}, {"formula": "BaH2", "space_group": "Pnma", "share_of_atoms": 0.273, "formation_energy_eV_per_atom": -0.637, "structure_is_from": "the Materials Project"}], "energy_above_that_mixture_meV_per_atom": 21}, "structure": {"cell": {"a": 4.481, "b": 9.126, "c": 5.451, "beta": 91.25}, "sites": [["Ba", "2a", 0, 0, 0], ["Mo", "4b", 0.0095, 0.3177, 0.4981], ["H", "2a", 0.5047, 0, 0.6508], ["H", "2a", 0.5086, 0, 0.3024], ["H", "4b", 0.2456, 0.2358, 0.2514], ["H", "4b", 0.4389, 0.3723, 0.5586], ["H", "4b", 0.4793, 0.1692, 0.8186]], "relaxed_in": "r²SCAN", "before_relaxation": {"source": "a calculated one from the Alexandria database", "space_group": "Cm", "cell": {"a": 4.523, "b": 9.07, "c": 5.372, "beta": 91.29}, "sites": [["Ba", "2a", 0, 0, 0], ["Mo", "4b", 0.0117, 0.3185, 0.4963], ["H", "2a", 0.5028, 0, 0.6596], ["H", "2a", 0.5099, 0, 0.2968], ["H", "4b", 0.2423, 0.2332, 0.2473], ["H", "4b", 0.4334, 0.3736, 0.5551], ["H", "4b", 0.4798, 0.1741, 0.8235]]}}, "notes_on_the_results": {"notes": ["DFT reaches this structure both by itself and after a learned potential has taken the relaxation's first steps. No distortion of lower symmetry was looked for, except any that an order of spins or orbitals brings, so the crystal may be unstable against one.", "The states at the Fermi level are averaged over about 0.1 eV. The mesh of k-points doesn't resolve so few, so they and the Sommerfeld coefficient are only rough.", "Through its 16 H, Ba shares faces with 6 Ba and 2 Mo, and edges with 10 Mo. Through its 7 H, Mo shares a face with 1 Ba, and edges with 5 Ba and 3 Mo.", "No moments survive from a start with parallel spins.", "Any gap is under 0.05 eV, as the valence and conduction bands touch or nearly do.", "Its bands, in r²SCAN, touch or overlap only slightly, and that functional can close a real gap."]}, "run_times": {"relaxation_and_ground_state": ["The learned potential PET-MAD, first guess at the structure, which DFT may not use (11 atoms): 18 s on 4 vCPUs (AMD EPYC).", "r²SCAN single point, 4 runs (11 atoms): from 15 s (80 k-points, spin-polarised) to 22 s (384 k-points) on 4 vCPUs (Intel Xeon), summing to 69 s.", "r²SCAN single point, 2 runs (11 atoms): 8 s (300 k-points, spin-polarised, light settings) and 12 s (864 k-points) on 16 vCPUs (Intel Xeon).", "r²SCAN relaxation, 4 runs (11 atoms): from 7 s (144 k-points, 6 steps) to 61 s (384 k-points, spin-polarised, 20 steps) on 16 vCPUs, summing to 1.9 min.", "r²SCAN single point with band energies, 3 runs (11 atoms, 432 k-points): from 4 s (bands at 43 k-points) to 38 s (bands at 2,015 k-points) on 16 vCPUs, summing to 49 s.", "Together these used 54 vCPU-minutes."]}}